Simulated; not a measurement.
{"material": "amorphous In₁₀Ge₅S₈₅", "family": "infrared chalcogenide glasses", "design": {"base": "S", "second": "Ge", "second_percent": 5, "third": "In", "third_percent": 10, "fourth": null, "fourth_percent": 0}, "nominal_atomic_percent": {"Ge": 5.0, "In": 10.0, "S": 85.0}, "method": "One cell of this glass. A learned potential (a NEP) made a melt of about 100 atoms at 1400 K. The DFT code then cooled it on r²SCAN+rVV10's own forces, from 1200 to 300 K at 14 K/ps under 0.3 GPa, at Γ, with large-core PAW datasets, a cutoff of 300 eV, a smearing of 0.15 eV, steps of 7 fs and a loose convergence of the electrons. It then relaxed the atoms and the volume at 0 K, with its usual datasets. One cell's values scatter about the glass's. The load was chosen to bring six trial glasses near their measured densities when a learned potential cooled them. So fast a quench leaves more disorder than a real glass has, and the composition may really crystallise or unmix. The DFT code calculated the cells in r²SCAN+rVV10 at Γ, without spin. A cell counts as relaxed if no force is over 0.15 eV/Å. A learned potential proposes how the ions follow a strain or a field, and directions in which it slides are pinned. That can leave one cell's modulus a fifth too high. The moduli are Voigt's averages, an upper bound. Neighbours are counted within 0.4 Å of the sum of their covalent radii but not across four-membered rings, and their means are over the atoms. The mean bond length averages each kind of bond's median. The formation energy is from the elements' crystals, in the same build and at the same cutoff but on their own k-meshes, with no correction. The electrons' responses are plain r²SCAN's. ε∞ and the Born charges are by perturbation theory, on a shifted 2×2×2 mesh. The spectrum is the DFT code's, of independent electrons on a 2×2×2 mesh, with the empty bands raised by HSE06's shift. Tauc's line is fitted where α is 100,000 to 400,000 per cm. The index is at 1550 nm, from that spectrum alone. The index leaves out the defects' absorption, below the Tauc gap or under 0.25 eV in r²SCAN. From that cut up to the foot of the range of Tauc's fit, or to 0.2 eV above the cut if that is higher, ε₂ is capped by a curve of Tauc's form, (1 − cut/E)², which is scaled to meet the spectrum there, so that ε₂ falls to zero with no step. That shape is a choice. The cut, and the share of ε₂ that the cap keeps, are the whole glass's. A nearly gapless cell's index can be a fifth from the others'. The gap between a cell's HSE06 levels is left out where its gap at Γ in r²SCAN+rVV10 is under 0.25 eV, as such a cell may have a lower state with spin.", "check_against_measurements": "None of these values has been checked against measurements.", "atoms_in_the_cell": {"Ge": 5, "In": 10, "S": 85}, "density_g_per_cm3": 2.654, "youngs_modulus_gpa": null, "mean_coordination": 2.46, "mean_bond_length_angstrom": 2.26, "formation_energy_ev_per_atom": -0.132, "refractive_index": 2.169, "tauc_gap_ev": 2.193, "bulk_modulus_gpa": null, "shear_modulus_gpa": null, "hse06_gap_between_levels_at_gamma_ev": null, "failures": ["It gave no response to a field. Its gap in r²SCAN is under 0.25 eV, at Γ or on a 2×2×2 mesh, which is too narrow for a response to a field."], "structure_relaxed_by_dft": {"cubic_cell_side_angstrom": 13.84, "positions_angstrom": {"Ge": [[12.741, 10.531, 11.54], [2.687, 5.862, 2.007], [7.219, 11.764, 0.465], [6.835, 0.853, 12.368], [5.32, 2.813, 9.888]], "In": [[8.555, 0.962, 1.658], [8.661, 1.655, 8.926], [8.201, 2.993, 5.372], [8.071, 12.992, 5.014], [9.0, 8.365, 12.429], [4.924, 1.201, 6.183], [12.551, 1.221, 8.24], [2.43, 2.642, 8.502], [5.988, 5.816, 3.866], [9.905, 12.689, 10.334]], "S": [[10.32, 13.671, 4.353], [6.22, 5.97, 7.386], [6.314, 6.299, 11.072], [12.311, 6.245, 7.654], [3.719, 6.762, 0.225], [11.067, 6.524, 6.024], [1.282, 0.049, 5.336], [1.281, 6.242, 5.92], [1.314, 9.321, 4.0], [6.759, 8.596, 1.535], [10.015, 8.813, 0.782], [11.499, 9.79, 5.389], [2.797, 2.92, 6.021], [8.33, 4.246, 2.024], [1.433, 10.559, 5.655], [13.822, 5.039, 6.959], [9.733, 8.735, 8.916], [7.491, 13.588, 10.493], [7.629, 11.35, 7.984], [0.936, 3.272, 0.982], [4.501, 1.043, 8.691], [7.693, 7.066, 6.511], [13.256, 0.35, 2.727], [2.827, 9.782, 2.669], [12.834, 8.739, 10.162], [11.743, 9.52, 8.67], [6.575, 0.264, 3.158], [3.089, 5.682, 12.442], [5.035, 2.111, 11.986], [2.65, 3.63, 2.099], [6.267, 8.056, 10.035], [6.819, 7.919, 4.869], [3.682, 6.67, 3.758], [1.698, 9.904, 13.437], [0.031, 12.277, 10.615], [13.478, 9.668, 13.493], [2.822, 6.709, 7.19], [1.08, 2.066, 5.175], [7.504, 0.899, 6.748], [13.791, 5.214, 11.309], [13.148, 13.71, 13.236], [9.633, 11.934, 7.958], [8.404, 2.077, 13.322], [5.975, 4.355, 6.077], [11.605, 5.236, 1.779], [1.45, 2.357, 13.074], [10.803, 1.148, 10.112], [0.535, 1.862, 9.685], [9.818, 7.301, 10.276], [9.896, 1.74, 3.656], [2.867, 13.435, 4.049], [7.362, 6.456, 12.812], [1.248, 0.338, 13.516], [2.369, 8.507, 8.078], [9.191, 12.476, 0.976], [13.394, 12.039, 3.213], [11.93, 11.023, 2.39], [3.043, 9.98, 6.802], [8.633, 8.001, 2.082], [4.3, 12.782, 5.374], [10.42, 10.575, 3.878], [6.412, 4.796, 1.589], [12.02, 7.846, 4.787], [4.733, 9.296, 10.741], [10.57, 10.973, 11.95], [12.086, 0.543, 1.159], [11.593, 2.695, 6.487], [7.275, 10.423, 12.391], [3.849, 4.397, 9.502], [5.94, 2.083, 3.936], [2.237, 11.099, 1.17], [13.32, 5.316, 2.888], [11.785, 4.149, 0.029], [5.353, 9.622, 12.647], [5.703, 13.25, 13.675], [9.869, 3.475, 7.325], [7.35, 3.573, 9.609], [1.441, 6.619, 11.584], [12.606, 12.676, 7.517], [0.323, 11.904, 8.621], [7.328, 10.867, 6.036], [12.044, 5.537, 12.351], [6.321, 10.542, 2.14], [0.623, 6.754, 1.912], [8.757, 5.021, 3.872]]}}, "notes_on_the_results": {"why_null": "Values of hse06_gap_between_levels_at_gamma_ev that aren't known to be sound are left out. Values of youngs_modulus_gpa, bulk_modulus_gpa and shear_modulus_gpa that aren't known to be sound are left out."}, "run_times": ["melt and quench on a learned NEP in LAMMPS, and an anneal on PET-MAD-S 1.6, of which only 4 hot melts are used here, 6 runs (100 atoms): 1,281 to 1,359 s each on 4 vCPUs (AMD EPYC).", "r²SCAN+rVV10 dynamics in the DFT code, for one of a quench's four stages, 16 runs (100 atoms): 278 to 492 s each on one H100.", "r²SCAN+rVV10 relaxation, 4 runs (100 atoms): 42 to 96 s each on 8 vCPUs (AMD EPYC).", "r²SCAN optical spectrum and HSE06 levels in the DFT code, 4 runs (100 atoms): 53 to 77 s each on 16 vCPUs (AMD EPYC).", "r²SCAN+rVV10 elastic constants in the DFT code, with the ions' moves proposed by the learned potential PET-MAD-S 1.6, 4 runs (100 atoms): 264 to 420 s each on 16 vCPUs (Intel Xeon).", "r²SCAN response to a field in the DFT code, 3 runs (100 atoms): 14 to 17 s each on one H100.", "r²SCAN+rVV10 force constants in the DFT code, along moves proposed by the learned potential PET-MAD-S 1.6, 3 runs (100 atoms): 119 to 177 s each on 16 vCPUs (AMD EPYC)."]}